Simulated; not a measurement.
{"defect": "N in place of O", "place": "1.9 Å into the amorphous HfO₂ from interface 1, amorphous InGa₃Zn₂O₈ under amorphous HfO₂", "stack": "amorphous HfO₂ on amorphous InGa₃Zn₂O₈", "series": ["N on the O site in a stack of amorphous HfO₂ on amorphous InGa₃Zn₂O₈, by its depth at interface 1, amorphous InGa₃Zn₂O₈ under amorphous HfO₂"], "model": "The clean cell has 260 atoms and is 11.0 × 11.0 Å in the plane. It repeats 14 Å of amorphous InGa₃Zn₂O₈ and 12 Å of amorphous HfO₂, with no vacuum. The periodic stack has 14 Å of amorphous InGa₃Zn₂O₈ and 12 Å of amorphous HfO₂, with two abrupt interfaces and no hydrogen. Both glasses were melted and quenched together, with walls to keep their cations from mixing, on the learned potential NEP89, and then annealed on the learned potential PET-MAD, while a restraint kept the layers from polarising along the normal. This one was chosen from 8 that r²SCAN relaxed, by their energies, gaps, built-in fields and odd coordinations. It was quenched as InGaZnO₄, and Ga then replaced half of the In, evenly in depth and on the sites with fewer neighbours. r²SCAN aged it by keeping whichever of 601 local disturbances lowered it, and relaxed its atoms and its period at a fixed area. The glass rearranged on that replacement, with atoms moving by up to 2.3 Å, so a site may have other neighbours than in the InGaZnO₄ stack. It is one model of many possible local structures.", "method": "Plane-wave PAW DFT in our DFT code, with waves that fade out about a cutoff of 510 eV and end at 561, the one k-point (¼, ¼, ¼) and 0.01 eV of Gaussian smearing. The meta-GGA r²SCAN and the screened hybrid HSE06 each relaxed all the atoms, at a fixed lattice. The learned potential PET-MAD, which knows no charge, relaxed 46 starts near this site and proposed 15 forms. Rough neutral single points, and then the relaxed states' orbitals, suggested which charges could be stable with the Fermi level between about 0.0 and 4.5 eV on HSE06's scale below. No charge past ±4 was tried, nor past ±2 in a cell that differs from the clean one only by an O atom or an added H. This case is an exception, as its search went on to +5. r²SCAN relaxed the likeliest forms, and some that were built by rule, with the charge +5, +4, +3, +2, +1, 0 or −1. In each charge that it held, it also relaxed any new form among the lowest two that another learned potential found from those forms and 32 or more distortions. That search had two rounds, whose starts and forms are counted together, repeats included. The second had more and other distortions, and handed up to twice as many forms to r²SCAN. HSE06 relaxed the lowest of them and further starts, with the charge +5, +4, +3, +2, +1, 0 or −1. Each charge's lowest state was then solved again, in every functional, with a free spin and a search for lower electronic states. A charge counts only if it stays at the defect. Its periodic images are removed by this study's own solution of Komsa and Pasquarello's model, with a Gaussian charge and a fitted dipole between layers of calculated permittivity, lined up at the far atoms. As a check, HSE06 relaxed each state again in a cell of twice the area, without that search. A layer's band edges are calculated apart, in the same functional on a k-mesh, and lined up by the potential at its inner atoms. They are the bulk material's, and lack a thin layer's confinement, though a monolayer's are those of the lone sheet. A crystal's have r²SCAN's shift from spin–orbit coupling, which nothing else has, and a glass's lie in the tails of its bands. No energy has vibrations or temperature.", "known_errors": "Against 10 measured levels of dangling bonds at Si and SiC under SiO₂, HSE06 was 0.58 eV off on average (28% of the gap). That failed our check, as it did no better between like cases than predicting no change. On Si its +1/0 levels were on average 0.31 eV too low (28%), and its 0/−1 levels 0.13 eV too high (12%). On SiC those of a C adatom over a second-layer C, which may not be the measured centre, were 2.01 eV too high (62%). Against 46 measured levels of main-group defects in bulk crystals, placed in the middle of such stacks' channels, HSE06 gave a value for 43, and was 0.13 eV off on average (7% of the gap). That missed our marks, but beat predicting no change between like cases. Against 24 measured levels of transition metals placed likewise, HSE06 was 0.18 eV off on average (13% of the gap). That passed our check. Against 9 measured levels in insulators, which are less surely assigned, HSE06 gave a value for 7, and was 0.54 eV off on average (8% of the insulator's calculated gap), mostly too low. That missed our marks, but beat predicting no change between like cases. Against 36 measured valence offsets at insulators, HSE06 was 0.73 eV off on average (36% of their size), mostly too low. That missed our marks, but beat predicting no change between like cases. HSE06's isotropic hyperfine couplings were a median of 22% from 9 measured ones. That missed our marks, but beat predicting no change between like cases. A 4×4 k-mesh moved r²SCAN's formation energies of seven defects by up to 0.03 eV (about 1%) in a stack on Si that is 12 Å wide, and a Si vacancy's by 0.18 eV (about 5%) in one of 11 Å. The search for forms had one round unless the method says two, and it can miss a lower one, above all in a glass. After one round, a harder search put some charge over 0.1 eV lower in r²SCAN in 18 of 70 random defects, by 0.55 eV on average (19% of those formation energies) and up to 1.3. After two, a third round did so in 8 of 50 others, by 0.47 eV on average (23% of those formation energies) and up to 1.0. A state with fewer than two unpaired electrons had our DFT code's light search for lower electronic states, and its standard one lowered none of 180 such states. In 139 defects, VASP's r²SCAN levels on the same structures differed by 0.02 eV on average (0.8% of the first layer's HSE06 gap).", "notes": ["In HSE06 these atoms have left their sites in the clean stack, by up to 2.0 Å: in charge +5, +4 and +3, N261, O97 and Hf178. The energies and levels of such a charge include that rearrangement.", "In HSE06's charge +5, +4, +3, +2 and +1 the stack has rebonded well beyond the defect, and an atom over 5 Å away has moved by over 1 Å. Its energy and levels include that rearrangement.", "In HSE06's charge +5, +4 and +3 the atoms that have moved or rebonded reach nearly or right across the cell, so that form may need its own periodic images. ", "The defect may have further levels in its own layer's wider gap, since a charge whose orbital lies in the bands of amorphous InGa₃Zn₂O₈ can't be kept on it here.", "In HSE06 the valence band of amorphous HfO₂ reaches into the gap of amorphous InGa₃Zn₂O₈, to 0.55 eV, so a level or a Fermi level under that lies in that band.", "At a level outside the gap of amorphous InGa₃Zn₂O₈, one of the two charges would in time give its carrier to those bands. It stays at the defect here, since this thin cell's gap is wider or its own atoms hold it.", "In the cell of twice the area, the stack rearranged far from the defect in charge +2 and +1, so that gives no check."], "conventions": "Edges, levels and orbitals count from each functional's own valence edge of amorphous InGa₃Zn₂O₈, where that layer comes nearest to the defect. A formation energy has the Fermi level there, and exchanges atoms with N₂ molecules and O₂ molecules. Atoms keep their numbers in the clean stack. The near atoms' places count from the defect's centre, with z across the layers. Each is at its periodic image nearest that, so a bond may cross the cell's edge. An IAO charge is an atom's charge in our DFT code's intrinsic atomic orbitals. A distortion includes any shift of whole layers against each other, which so small a cell can exaggerate.", "the_site_in_the_clean_stack_in_HSE06": {"atoms": [{"atom": "O193", "bonds_angstrom": ["Hf 2.093", "Hf 2.145", "Hf 2.180", "Zn 2.205"], "bond_angles_degrees": [91.1, 98.5, 99.6, 111.8, 115.1, 129.5], "iao_charge": -0.83}]}, "band_edges_eV": {"HSE06": {"amorphous InGa₃Zn₂O₈": {"valence": 0.0, "conduction": 2.86}, "amorphous HfO₂": {"valence": 0.55, "conduction": 6.1}}, "HISS": {"amorphous InGa₃Zn₂O₈": {"valence": 0.0, "conduction": 3.81}, "amorphous HfO₂": {"valence": 0.59, "conduction": 6.94}}, "TASK": {"amorphous InGa₃Zn₂O₈": {"valence": 0.0, "conduction": 2.71}, "amorphous HfO₂": {"conduction": 5.72}}, "r²SCAN": {"amorphous InGa₃Zn₂O₈": {"valence": 0.0, "conduction": 1.71}, "amorphous HfO₂": {"valence": 0.43, "conduction": 4.88}}}, "lowest held charges as the Fermi level rises through the gap of amorphous InGa₃Zn₂O₈": {"HSE06": ["+5", "+4", "−1"], "HISS": ["+5", "+4", "−1"], "TASK": ["+5", "+4", "−1"], "r²SCAN": ["+5", "+4"]}, "charge_transition_levels": [{"charges": "+5/+4", "eV": {"HSE06": 1.96, "HISS": 2.31, "TASK": 1.27, "r²SCAN": 1.08}, "against amorphous InGa₃Zn₂O₈": {"in the gap": ["HSE06", "HISS", "TASK", "r²SCAN"]}, "in_HSE06": {"both_charges_can_be_the_lowest": true, "from the edges of amorphous InGa₃Zn₂O₈, eV": {"over_valence": 1.96, "under_conduction": 0.9}, "from the edges of amorphous HfO₂, eV": {"over_valence": 1.41, "under_conduction": 4.15}, "at the fixed atoms of charge +5": {"vertical_level_eV": 3.53, "relaxation_energy_eV": 1.58}, "at the fixed atoms of charge +4": {"vertical_level_eV": 0.66}}}, {"charges": "+4/+3", "eV": {"HSE06": 3.08, "HISS": 3.65, "TASK": 2.35, "r²SCAN": 2.18}, "against amorphous InGa₃Zn₂O₈": {"over the conduction edge": ["HSE06", "r²SCAN"], "in the gap": ["HISS", "TASK"]}, "in_HSE06": {"both_charges_can_be_the_lowest": false, "from the edges of amorphous InGa₃Zn₂O₈, eV": {"over_valence": 3.08, "under_conduction": -0.22}, "from the edges of amorphous HfO₂, eV": {"over_valence": 2.53, "under_conduction": 3.03}, "at the fixed atoms of charge +3": {"vertical_level_eV": 1.4, "relaxation_energy_eV": 1.67}}}, {"charges": "+4/−1", "eV": {"HSE06": 2.79, "HISS": 3.35, "TASK": 1.88, "r²SCAN": 1.84}, "against amorphous InGa₃Zn₂O₈": {"in the gap": ["HSE06", "HISS", "TASK"], "over the conduction edge": ["r²SCAN"]}, "in_HSE06": {"both_charges_can_be_the_lowest": true, "note": "The two charges differ in their bonds, so the distortion and any relaxation energy include that rebonding, which may have a barrier.", "from the edges of amorphous InGa₃Zn₂O₈, eV": {"over_valence": 2.79, "under_conduction": 0.07}, "from the edges of amorphous HfO₂, eV": {"over_valence": 2.24, "under_conduction": 3.32}}}, {"charges": "+3/+2", "against amorphous InGa₃Zn₂O₈": {"over the conduction edge": ["HSE06", "HISS", "r²SCAN"], "in the gap": ["TASK"]}, "in_HSE06": {"both_charges_can_be_the_lowest": false, "note": "The two charges differ in their bonds, so the distortion and any relaxation energy include that rebonding, which may have a barrier.", "from the edges of amorphous InGa₃Zn₂O₈, eV": {"under_conduction": -0.5}, "from the edges of amorphous HfO₂, eV": {"over_valence": 2.81, "under_conduction": 2.74}}}, {"charges": "+2/+1", "eV": {"HSE06": 2.17, "HISS": 2.7, "TASK": 1.42, "r²SCAN": 1.33}, "against amorphous InGa₃Zn₂O₈": {"in the gap": ["HSE06", "HISS", "TASK", "r²SCAN"]}, "in_HSE06": {"both_charges_can_be_the_lowest": false, "note": "The two charges differ in their bonds, so the distortion and any relaxation energy include that rebonding, which may have a barrier.", "from the edges of amorphous InGa₃Zn₂O₈, eV": {"over_valence": 2.17, "under_conduction": 0.69}, "from the edges of amorphous HfO₂, eV": {"over_valence": 1.62, "under_conduction": 3.93}, "at the fixed atoms of charge +2": {"vertical_level_eV": 3.86, "relaxation_energy_eV": 1.69}, "at the fixed atoms of charge +1": {"vertical_level_eV": 0.6, "relaxation_energy_eV": 1.57}}}, {"charges": "+1/0", "eV": {"HSE06": 3.21, "HISS": 3.82, "TASK": 1.94, "r²SCAN": 2.0}, "against amorphous InGa₃Zn₂O₈": {"over the conduction edge": ["HSE06", "HISS", "r²SCAN"], "in the gap": ["TASK"]}, "in_HSE06": {"both_charges_can_be_the_lowest": false, "note": "The two charges differ in their bonds, so the distortion and any relaxation energy include that rebonding, which may have a barrier.", "from the edges of amorphous InGa₃Zn₂O₈, eV": {"over_valence": 3.21, "under_conduction": -0.35}, "from the edges of amorphous HfO₂, eV": {"over_valence": 2.66, "under_conduction": 2.89}, "at the fixed atoms of charge 0": {"vertical_level_eV": 0.51, "relaxation_energy_eV": 2.7}}}, {"charges": "0/−1", "eV": {"HSE06": 2.12, "HISS": 2.72, "TASK": 1.33, "r²SCAN": 1.35}, "against amorphous InGa₃Zn₂O₈": {"in the gap": ["HSE06", "HISS", "TASK", "r²SCAN"]}, "in_HSE06": {"both_charges_can_be_the_lowest": false, "mass_weighted_distortion_angstrom_root_u": 4.2, "from the edges of amorphous InGa₃Zn₂O₈, eV": {"over_valence": 2.12, "under_conduction": 0.74}, "from the edges of amorphous HfO₂, eV": {"over_valence": 1.57, "under_conduction": 3.99}, "at the fixed atoms of charge 0": {"vertical_level_eV": 3.4, "relaxation_energy_eV": 1.29}, "at the fixed atoms of charge −1": {"vertical_level_eV": 1.02, "relaxation_energy_eV": 1.1}, "eV in a cell of twice the area": 2.16}}], "U = E(q+1) + E(q−1) − 2E(q), in eV, by q": {"+4": {"HSE06": 1.12, "HISS": 1.34, "TASK": 1.08, "r²SCAN": 1.1}, "+3": {"TASK": -0.01}, "+1": {"HSE06": 1.04, "HISS": 1.11, "TASK": 0.51, "r²SCAN": 0.67}, "0": {"HSE06": -1.1, "HISS": -1.1, "TASK": -0.61, "r²SCAN": -0.64}}, "charge_states": [{"charge": "+5", "formation_energy_eV": {"HSE06": -8.4, "HISS": -10.75, "r²SCAN": -3.67}, "in_HSE06": {"net_spin_moment_mu_B": 0, "atoms": [{"atom": "N261", "bonds_angstrom": {"O88": 1.221, "O97": 1.239, "Hf178": 2.449}, "bond_angles_degrees": [117.6, 120.6, 121.8], "iao_charge": 0.35}, {"atom": "Ga2", "bonds_angstrom": {"O249": 1.889, "O78": 1.908, "O90": 1.916, "O212": 2.017, "O195": 2.017}, "iao_charge": 1.1, "iao_charge_in_the_clean_stack": 1.06}, {"atom": "O91", "bonds_angstrom": {"Hf147": 2.005, "Hf144": 2.01, "In23": 2.256}, "bond_angles_degrees": [103.1, 106.7, 149.2], "iao_charge": -0.77, "iao_charge_in_the_clean_stack": -0.76}, {"atom": "In23", "bonds_angstrom": {"O90": 2.074, "O114": 2.157, "O91": 2.256, "O212": 2.257, "O259": 2.261, "O196": 2.293}, "iao_charge": 1.2, "iao_charge_in_the_clean_stack": 1.18}, {"atom": "O113", "bonds_angstrom": {"Hf178": 1.948, "Zn57": 2.05, "Hf144": 2.123}, "bond_angles_degrees": [93.7, 127.5, 130.4], "iao_charge": -0.86, "iao_charge_in_the_clean_stack": -0.79}, {"atom": "O64", "bonds_angstrom": {"Hf146": 2.076, "Hf173": 2.149, "Hf159": 2.182}, "bond_angles_degrees": [97.1, 102.8, 143.6], "iao_charge": -0.78, "iao_charge_in_the_clean_stack": -0.82}, {"atom": "Hf180", "bonds_angstrom": {"O87": 2.048, "O199": 2.084, "O139": 2.094, "O92": 2.118, "O246": 2.162, "O239": 2.262}, "iao_charge": 1.62, "iao_charge_in_the_clean_stack": 1.6}, {"atom": "O88", "bonds_angstrom": {"N261": 1.221, "Hf163": 2.374, "Hf164": 2.667}, "bond_angles_degrees": [95.1, 127.3, 129.7], "iao_charge": -0.31, "iao_charge_in_the_clean_stack": -0.76}], "new_bonds_angstrom": {"Zn51–O95": 2.06, "Zn57–O113": 2.05, "O64–Hf173": 2.15, "O73–Hf164": 2.44, "O88–N261": 1.22, "O89–Hf174": 2.1, "O97–Hf144": 2.37, "O97–N261": 1.24, "O114–Hf178": 2.16, "O120–Hf177": 2.35, "Hf166–O184": 2.59, "Hf171–O255": 2.33, "Hf172–O201": 2.27, "Hf178–O257": 2.07, "Hf178–N261": 2.45}, "broken_bonds_angstrom": {"Ga2–O91": 2.9, "O64–Hf180": 2.85, "O88–Hf178": 3.25, "O89–Hf173": 3.15, "O97–Hf163": 3.52, "O97–Hf172": 3.87, "O97–Hf178": 3.28, "O114–Hf161": 3.19, "O120–Hf153": 2.93, "Hf164–O201": 3.33, "Hf166–O221": 3.15, "Hf176–O221": 3.22}, "largest_move_of_a_host_atom_angstrom": {"within 5 Å": 2.05}, "localised_orbitals": [{"eV": 2.93, "spin": "both", "filling": 0.0, "share_on_the_near_atoms": 0.95, "largest_shares": {"N261": 0.44, "O88": 0.22}}], "near_atoms_angstrom": {"O97": [0.33, -0.96], "N261": [-0.71, -1.61, 0.55], "Hf144": [1.09, -0.43, -1.78], "O113": [-1.02, -0.68, -1.83], "O190": [0.85, 1.85, 0.98], "Zn57": [-1.39, 1.29, -1.43], "O128": [2.49, -0.24, -0.26], "Hf179": [1.93, 0.29, 1.62], "O73": [-2.13, 1.36, 0.53], "O237": [0.5, 1.49, -2.07], "O88": [-1.99, 1.67], "Hf168": [-0.87, 2.31, 2.07], "Hf178": [-2.12, -2.22, -1.36], "O127": [0.8, -0.52, 3.24], "O248": [-1.62, 0.59, 2.98], "O91": [1.51, -2.37, -2.11], "Hf164": [-3.11, -0.39, 1.94], "O117": [-3.37, -1.53, 0.16], "O195": [2.96, 0.33, -2.76], "O212": [-0.63, -3.93], "Hf163": [0.42, -2.8, 3.4], "Hf146": [-3.84, 2.5, 0.8], "O114": [-1.56, -3.26, -3.17], "O239": [-2.5, 3.47, 2.25], "Hf147": [2.22, -4.12, -1.44], "In23": [0.38, -2.82, -4.01], "Ga2": [2.87, -4.27], "O259": [0.74, -4.72, -2.85], "O196": [-1.09, -1.69, -5.36], "Hf159": [4.61, 1.95, 2.88], "O90": [2.27, -2.72, -4.86], "O78": [4.45, -1.91, -3.7], "O64": [-5.19, 3.54, 1.99], "O87": [-1.54, 4.6, 4.58], "O139": [-3.9, -5.0, 2.1], "O92": [-3.0, -4.13, 4.33], "O249": [3.38, -0.43, -6.0], "Hf180": [-3.41, 4.86, 3.78], "O199": [-3.75, 3.56, 5.38], "Hf173": [-5.3, 5.31, 0.77], "O246": [-5.28, -5.25, 4.41]}}, "higher_forms_without_the_electronic_search": {"HSE06": [{"eV_higher": 0.15, "net_spin_moment_mu_B": 0, "new_bonds_angstrom": {"Zn51–O95": 2.06, "Zn57–O113": 2.09, "O64–Hf173": 2.13, "O73–Hf164": 2.45, "O88–N261": 1.22, "O89–Hf174": 2.08, "O97–Hf144": 2.6, "O97–N261": 1.24, "O114–Hf178": 2.18, "Hf163–O187": 2.77, "Hf163–N261": 2.39, "Hf166–O184": 2.6, "Hf171–O255": 2.58, "Hf172–O201": 2.26, "Hf178–O257": 2.07}, "broken_bonds_angstrom": {"Ga2–O91": 2.92, "In23–O113": 3.43, "O64–Hf180": 2.92, "O88–Hf163": 3.15, "O89–Hf173": 3.15, "O97–Hf163": 3.27, "O97–Hf172": 3.88, "O97–Hf178": 3.54, "O114–Hf161": 3.24, "Hf154–O217": 2.88, "Hf164–O201": 3.35, "Hf166–O221": 3.17, "Hf176–O221": 3.27}}], "r²SCAN": [{"eV_higher": 0.17, "net_spin_moment_mu_B": 0, "new_bonds_angstrom": {"In23–O79": 2.5, "Zn51–O95": 2.05, "Zn57–O113": 2.09, "O64–Hf173": 2.15, "O73–Hf164": 2.45, "O85–Hf161": 2.81, "O88–N261": 1.23, "O89–Hf174": 2.08, "O97–Hf144": 2.57, "O97–N261": 1.26, "O114–Hf178": 2.18, "Hf163–O187": 2.78, "Hf163–N261": 2.38, "Hf166–O184": 2.61, "Hf171–O255": 2.52, "Hf172–O201": 2.27, "Hf178–O257": 2.08}, "broken_bonds_angstrom": {"Ga2–O91": 2.93, "In23–O113": 3.43, "O64–Hf180": 2.88, "O88–Hf163": 3.15, "O89–Hf173": 3.14, "O97–Hf163": 3.27, "O97–Hf172": 3.88, "O97–Hf178": 3.54, "O114–Hf161": 3.23, "Hf154–O217": 2.83, "Hf164–O201": 3.35, "Hf176–O221": 3.26}}]}}, {"charge": "+4", "formation_energy_eV": {"HSE06": -6.45, "HISS": -8.44, "r²SCAN": -2.59}, "in_HSE06": {"atoms": [{"atom": "N261", "bonds_angstrom": {"O88": 1.31, "O97": 1.324, "Hf178": 2.322}, "bond_angles_degrees": [112.8, 123.3, 123.3], "iao_charge": 0.11}, {"atom": "Ga2", "bonds_angstrom": {"O249": 1.903, "O78": 1.913, "O90": 1.922, "O195": 1.989, "O212": 2.017}, "iao_charge": 1.09, "iao_charge_in_the_clean_stack": 1.06}, {"atom": "O91", "bonds_angstrom": {"Hf147": 2.006, "Hf144": 2.016, "In23": 2.232}, "bond_angles_degrees": [103.3, 107.2, 147.6], "iao_charge": -0.77, "iao_charge_in_the_clean_stack": -0.76}, {"atom": "In23", "bonds_angstrom": {"O90": 2.077, "O114": 2.135, "O91": 2.232, "O212": 2.241, "O259": 2.27, "O196": 2.319}, "iao_charge": 1.2, "iao_charge_in_the_clean_stack": 1.18}, {"atom": "O113", "bonds_angstrom": {"Hf178": 1.954, "Zn57": 2.056, "Hf144": 2.117}, "bond_angles_degrees": [92.9, 126.2, 126.9], "iao_charge": -0.86, "iao_charge_in_the_clean_stack": -0.79}, {"atom": "O64", "bonds_angstrom": {"Hf146": 2.092, "Hf173": 2.157, "Hf159": 2.165}, "bond_angles_degrees": [97.3, 101.2, 144.6], "iao_charge": -0.79, "iao_charge_in_the_clean_stack": -0.82}, {"atom": "Hf180", "bonds_angstrom": {"O87": 2.05, "O199": 2.08, "O139": 2.087, "O92": 2.118, "O246": 2.179, "O239": 2.237}, "iao_charge": 1.61, "iao_charge_in_the_clean_stack": 1.6}, {"atom": "O88", "bonds_angstrom": {"N261": 1.31, "Hf164": 2.306, "Hf163": 2.322}, "bond_angles_degrees": [102.8, 123.5, 131.7], "iao_charge": -0.46, "iao_charge_in_the_clean_stack": -0.76}], "new_bonds_angstrom": {"Zn51–O95": 2.09, "Zn57–O113": 2.06, "O64–Hf173": 2.16, "O73–Hf164": 2.48, "O88–N261": 1.31, "O89–Hf174": 2.1, "O97–Hf144": 2.24, "O97–N261": 1.32, "O114–Hf178": 2.22, "O120–Hf177": 2.35, "Hf166–O184": 2.66, "Hf171–O255": 2.37, "Hf172–O201": 2.27, "Hf178–O257": 2.1}, "broken_bonds_angstrom": {"Ga2–O91": 2.87, "In23–O113": 3.31, "O64–Hf180": 2.87, "O88–Hf178": 3.23, "O89–Hf173": 3.18, "O97–Hf163": 3.5, "O97–Hf172": 3.89, "O97–Hf178": 3.24, "O114–Hf161": 3.25, "O120–Hf153": 2.95, "Hf164–O201": 3.43, "Hf166–O221": 3.13, "Hf176–O221": 3.2}, "largest_move_of_a_host_atom_angstrom": {"within 5 Å": 1.97, "beyond": 1.17}, "hirshfeld_spins": {"N261": 0.53, "O88": 0.16, "O97": 0.16}, "hyperfine_couplings_MHz": [{"atom": "N261", "isotope": "N-14", "isotropic": 41.6, "principal_values": [3.0, 4.2, 117.5]}, {"atom": "O97", "isotope": "O-17", "isotropic": -21.4, "principal_values": [-77.3, 5.5, 7.7]}, {"atom": "O88", "isotope": "O-17", "isotropic": -15.4, "principal_values": [-73.7, 12.4, 15.2]}, {"atom": "Hf163", "isotope": "Hf-177", "isotropic": 14.5, "principal_values": [12.8, 13.1, 17.7]}], "localised_orbitals": [{"eV": 1.13, "spin": "up", "share_on_the_near_atoms": 0.93, "largest_shares": {"N261": 0.43, "O97": 0.21, "O88": 0.2}}, {"eV": 4.32, "spin": "down", "filling": 0.0, "share_on_the_near_atoms": 0.9, "largest_shares": {"N261": 0.44, "O88": 0.13, "O97": 0.13}}], "included_correction_for_periodic_images_eV": 0.52, "near_atoms_angstrom": {"O97": [0.37, -0.89, 0.36], "N261": [-0.74, -1.61, 0.5], "Hf144": [1.08, -0.47, -1.72], "O113": [-1.02, -0.69, -1.88], "O190": [0.88, 1.9, 0.98], "Zn57": [-1.37, 1.28, -1.41], "Hf179": [1.87, 0.26, 1.58], "O73": [-2.09, 1.37, 0.54], "O128": [2.54, -0.25, -0.26], "O237": [0.53, 1.47, -2.05], "O88": [-1.08, -1.79, 1.75], "Hf168": [-0.86, 2.35, 2.07], "Hf178": [-2.08, -2.22, -1.3], "O127": [0.79, -0.5, 3.24], "O248": [-1.61, 0.68, 3.04], "O91": [1.54, -2.39, -2.12], "Hf164": [-2.96, -0.47, 1.95], "O117": [-3.39, -1.57, 0.17], "O195": [2.98, 0.31, -2.76], "O212": [0.93, -0.64, -3.92], "Hf163": [0.32, -2.74, 3.34], "Hf146": [-3.83, 2.44, 0.84], "O114": [-1.52, -3.27, -3.17], "O239": [-2.52, 3.47, 2.26], "In23": [0.4, -2.81, -3.99], "Hf147": [2.23, -4.14, -1.43], "Ga2": [2.89, -1.01, -4.25], "O259": [0.75, -4.74, -2.84], "O196": [-1.09, -1.68, -5.36], "Hf159": [4.64, 1.88, 2.86], "O90": [2.28, -2.73, -4.85], "O78": [4.48, -1.92, -3.72], "O64": [-5.21, 3.5, 2.0], "O87": [-1.53, 4.61, 4.57], "O139": [-3.92, -5.01, 2.1], "O92": [-3.01, -4.14, 4.33], "O249": [3.39, -0.44, -5.99], "Hf180": [-3.41, 4.85, 3.78], "O199": [-3.76, 3.57, 5.38], "Hf173": [-5.3, 5.27, 0.78], "O246": [-5.29, -5.26, 4.42]}}, "higher_forms_without_the_electronic_search": {"r²SCAN": [{"eV_higher": 0.17, "new_bonds_angstrom": {"Zn51–O95": 2.13, "O64–Hf173": 2.2, "O73–Hf164": 2.58, "O88–N261": 1.32, "O89–Hf174": 2.13, "O97–Hf144": 2.2, "O97–N261": 1.35, "O114–Hf178": 2.2, "Hf166–O184": 2.72, "Hf172–O201": 2.29, "Hf178–O257": 2.09}, "broken_bonds_angstrom": {"In23–O114": 2.92, "O64–Hf180": 2.9, "O88–Hf178": 3.21, "O89–Hf173": 2.83, "O97–Hf163": 3.52, "O97–Hf172": 4.0, "O97–Hf178": 3.3, "Hf164–O201": 3.38, "Hf176–O221": 3.05}}, {"eV_higher": 0.46, "new_bonds_angstrom": {"In23–O79": 2.43, "Zn51–O95": 2.08, "Zn57–O113": 2.06, "O64–Hf173": 2.15, "O73–Hf164": 2.47, "O88–N261": 1.33, "O89–Hf174": 2.11, "O97–Hf144": 2.18, "O97–N261": 1.32, "O114–Hf178": 2.18, "Hf171–O255": 2.49, "Hf172–O201": 2.33, "Hf178–O257": 2.1, "Hf179–N261": 2.35}, "broken_bonds_angstrom": {"Ga2–O91": 2.77, "In23–O113": 3.26, "O64–Hf180": 2.88, "O88–Hf178": 3.41, "O89–Hf173": 3.17, "O97–Hf163": 3.89, "O97–Hf172": 4.32, "O97–Hf179": 3.23, "O114–Hf161": 3.21, "Hf164–O201": 3.39, "Hf176–O221": 3.3}}, {"eV_higher": 0.5, "new_bonds_angstrom": {"Zn51–O95": 2.16, "O64–Hf173": 2.22, "O73–Hf164": 2.51, "O88–N261": 1.31, "O89–Hf174": 2.11, "O97–Hf144": 2.3, "O97–N261": 1.34, "O114–Hf178": 2.29, "Hf163–O187": 2.67, "Hf166–O184": 2.59, "Hf172–O201": 2.24, "Hf178–O210": 2.74, "Hf178–O257": 2.11}, "broken_bonds_angstrom": {"Ga2–O91": 2.59, "In23–O114": 2.68, "O64–Hf180": 2.89, "O88–Hf163": 3.24, "O97–Hf163": 3.3, "O97–Hf172": 3.92, "O97–Hf178": 3.57, "Hf164–O201": 3.42, "Hf176–O221": 3.16}}]}}, {"charge": "+3", "formation_energy_eV": {"HSE06": -3.37, "HISS": -4.79}, "in_HSE06": {"net_spin_moment_mu_B": 0, "atoms": [{"atom": "N261", "bonds_angstrom": {"O88": 1.389, "O97": 1.408, "Hf178": 2.265}, "bond_angles_degrees": [110.3, 120.7, 122.0]}, {"atom": "Ga2", "bonds_angstrom": {"O249": 1.913, "O78": 1.915, "O90": 1.928, "O195": 1.97, "O212": 2.015}, "iao_charge": 1.09, "iao_charge_in_the_clean_stack": 1.06}, {"atom": "O91", "bonds_angstrom": {"Hf147": 2.01, "Hf144": 2.021, "In23": 2.21}, "bond_angles_degrees": [104.0, 107.1, 147.1], "iao_charge": -0.77, "iao_charge_in_the_clean_stack": -0.76}, {"atom": "In23", "bonds_angstrom": {"O90": 2.081, "O114": 2.12, "O91": 2.21, "O212": 2.23, "O259": 2.276, "O196": 2.335}, "iao_charge_in_the_clean_stack": 1.18}, {"atom": "O113", "bonds_angstrom": {"Hf178": 1.962, "Zn57": 2.053, "Hf144": 2.108}, "bond_angles_degrees": [92.2, 124.1, 125.2], "iao_charge": -0.86, "iao_charge_in_the_clean_stack": -0.79}, {"atom": "O64", "bonds_angstrom": {"Hf146": 2.104, "Hf173": 2.141, "Hf159": 2.17}, "bond_angles_degrees": [97.5, 97.7, 147.0], "iao_charge": -0.79, "iao_charge_in_the_clean_stack": -0.82}, {"atom": "Hf180", "bonds_angstrom": {"O87": 2.057, "O139": 2.09, "O199": 2.09, "O92": 2.109, "O246": 2.166, "O239": 2.217}, "iao_charge": 1.61, "iao_charge_in_the_clean_stack": 1.6}, {"atom": "O88", "bonds_angstrom": {"N261": 1.389, "Hf164": 2.128, "Hf163": 2.212}, "bond_angles_degrees": [78.1, 136.3, 136.6], "iao_charge": -0.48, "iao_charge_in_the_clean_stack": -0.76}], "new_bonds_angstrom": {"Zn51–O95": 2.12, "Zn57–O113": 2.05, "O64–Hf173": 2.14, "O73–Hf164": 2.4, "O88–N261": 1.39, "O89–Hf174": 2.11, "O97–Hf144": 2.19, "O97–N261": 1.41, "O114–Hf178": 2.27, "O120–Hf177": 2.29, "Hf166–O184": 2.72, "Hf171–O255": 2.37, "Hf172–O201": 2.25, "Hf178–O257": 2.15, "Hf178–N261": 2.27}, "broken_bonds_angstrom": {"Ga2–O91": 2.89, "In23–O113": 3.27, "O64–Hf180": 2.88, "O88–Hf178": 3.22, "O89–Hf173": 3.22, "O97–Hf163": 3.56, "O97–Hf172": 4.01, "O97–Hf178": 3.22, "O114–Hf161": 3.25, "O120–Hf153": 3.01, "Hf164–O201": 3.66, "Hf166–O221": 3.22, "Hf176–O221": 3.35}, "largest_move_of_a_host_atom_angstrom": {"within 5 Å": 1.93, "beyond": 1.22}, "localised_orbitals": [{"eV": 1.85, "spin": "both", "largest_shares": {"N261": 0.42, "O97": 0.16}}], "included_correction_for_periodic_images_eV": 0.22, "near_atoms_angstrom": {"O97": [0.3, -0.76, 0.38], "N261": [-0.97, -1.36, 0.54], "Hf144": [1.04, -0.47, -1.66], "O113": [-1.04, -0.67, -1.91], "Zn57": [-1.37, 1.29, -1.41], "O190": [0.9, 1.94], "Hf179": [1.81, 0.23, 1.56], "O73": [-2.07, 1.42, 0.53], "O128": [2.54, -0.27, -0.25], "O237": [0.53, 1.48, -2.03], "O88": [-1.08, -1.92, 1.81], "Hf178": [-2.08, -2.2, -1.24], "Hf168": [-0.84, 2.4, 2.06], "Hf164": [-2.68, -0.53, 1.8], "O127": [0.8, -0.53, 3.25], "O248": [-1.5, 0.7, 3.01], "O91": [1.5, -2.39, -2.09], "O117": [-3.48, -1.62, 0.13], "O195": [2.97, 0.3, -2.75], "O212": [-0.63, -3.9], "Hf163": [0.3, -2.77, 3.32], "Hf146": [2.42, 0.87], "O114": [-1.53, -3.27, -3.16], "In23": [0.38, -2.8, -3.96], "O239": [-2.53, 3.48, 2.27], "Hf147": [2.19, -4.15, -1.42], "Ga2": [2.87, -4.23], "O259": [0.73, -4.75, -2.85], "O196": [-1.11, -1.67, -5.36], "Hf159": [4.69, 1.81, 2.84], "O90": [2.26, -2.72, -4.84], "O78": [4.48, -1.92, -3.72], "O64": [-5.24, 3.5, 2.02], "O87": [-1.52, 4.6, 4.56], "O139": [-3.93, -5.0, 2.1], "O92": [-2.99, -4.14, 4.33], "O249": [3.38, -0.44, -5.98], "Hf180": [-3.4, 4.86, 3.77], "O199": [-3.75, 3.57, 5.37], "Hf173": [-5.31, 5.26, 0.79], "O246": [-5.28, -5.28, 4.43]}}, "higher_forms_without_the_electronic_search": {"r²SCAN": [{"eV_higher": 0.33, "net_spin_moment_mu_B": 0, "new_bonds_angstrom": {"Zn51–O95": 2.15, "Zn57–O113": 2.05, "O64–Hf173": 2.12, "O73–Hf164": 2.43, "O88–N261": 1.41, "O89–Hf174": 2.07, "O97–N261": 1.46, "O114–Hf178": 2.37, "Hf166–O184": 2.73, "Hf172–O201": 2.28, "Hf178–O257": 2.14, "Hf179–N261": 2.31}, "broken_bonds_angstrom": {"Ga2–O91": 2.99, "In23–O113": 3.33, "O64–Hf180": 2.91, "O88–Hf163": 3.27, "O89–Hf173": 3.24, "O97–Hf178": 4.0, "O114–Hf161": 3.07, "Hf164–O201": 3.5}}, {"eV_higher": 0.51, "net_spin_moment_mu_B": 0, "new_bonds_angstrom": {"Zn57–O113": 2.05, "O64–Hf173": 2.1, "O73–Hf164": 2.68, "O88–N261": 1.43, "O89–Hf174": 2.06, "O97–Hf144": 2.22, "O97–N261": 1.42, "Hf163–O187": 2.69, "Hf163–N261": 2.42, "Hf166–O184": 2.54, "Hf172–O201": 2.23, "Hf178–O257": 2.3}, "broken_bonds_angstrom": {"Ga2–O91": 2.96, "In23–O113": 3.35, "O64–Hf180": 2.93, "O88–Hf163": 2.96, "O89–Hf173": 3.13, "O97–Hf163": 3.27, "O97–Hf172": 3.98, "O97–Hf178": 3.07, "Hf154–O217": 2.83, "Hf164–O201": 3.41}}, {"eV_higher": 0.68, "net_spin_moment_mu_B": 0, "new_bonds_angstrom": {"In23–O79": 2.48, "Zn51–O95": 2.26, "Zn57–O113": 2.0, "O64–Hf173": 2.12, "O73–Hf164": 2.58, "O88–N261": 1.44, "O89–Hf174": 2.07, "O97–Hf144": 2.17, "O97–N261": 1.43, "O114–Hf178": 2.67, "Hf163–O187": 2.63, "Hf163–N261": 2.48, "Hf166–O184": 2.6, "Hf172–O201": 2.24, "Hf178–O257": 2.29, "Hf179–N261": 2.41}, "broken_bonds_angstrom": {"Ga2–O91": 2.61, "In23–O113": 3.58, "O64–Hf180": 2.99, "O88–Hf163": 2.97, "O89–Hf173": 3.17, "O97–Hf163": 3.5, "O97–Hf172": 3.72, "O97–Hf179": 3.33, "O114–Hf161": 3.19, "Hf164–O201": 3.45, "Hf176–O221": 2.99}}, {"eV_higher": 1.23, "net_spin_moment_mu_B": 0, "new_bonds_angstrom": {"Zn57–O113": 2.1, "O64–Hf173": 2.11, "O88–N261": 1.46, "O89–Hf174": 2.1, "O97–Hf144": 2.21, "O97–N261": 1.47, "Hf166–O184": 2.74, "Hf172–O201": 2.29, "Hf178–O257": 2.7, "Hf178–N261": 2.2, "Hf179–N261": 2.51}, "broken_bonds_angstrom": {"Ga2–O91": 2.77, "In23–O113": 3.32, "O64–Hf180": 2.98, "O89–Hf173": 3.07, "O97–Hf163": 3.39, "O97–Hf172": 3.6, "O97–Hf179": 3.0, "Hf164–O201": 3.35}}, {"eV_higher": 1.32, "net_spin_moment_mu_B": 2, "new_bonds_angstrom": {"Zn57–O113": 2.03, "O64–Hf173": 2.11, "O89–Hf174": 2.1, "O97–N261": 1.25, "Hf144–N261": 2.53, "Hf172–O201": 2.29, "Hf178–N261": 2.3}, "broken_bonds_angstrom": {"Ga2–O91": 2.85, "In23–O113": 3.59, "O64–Hf180": 2.86, "O89–Hf173": 3.22, "O97–Hf178": 3.25, "Hf164–O201": 3.37}}, {"eV_higher": 1.68, "net_spin_moment_mu_B": 2, "new_bonds_angstrom": {"Zn57–O113": 2.06, "O64–Hf173": 2.12, "O89–Hf174": 2.1, "O97–Hf144": 2.51, "O97–N261": 1.27, "Hf144–N261": 2.46, "Hf179–N261": 2.25}, "broken_bonds_angstrom": {"Ga2–O91": 2.86, "O89–Hf173": 3.16, "O97–Hf163": 2.98, "O97–Hf179": 2.86, "Hf164–O201": 3.28}}, {"eV_higher": 1.89, "net_spin_moment_mu_B": 2, "new_bonds_angstrom": {"O64–Hf173": 2.17, "O89–Hf174": 2.15, "O97–N261": 1.27, "Hf144–N261": 2.46, "Hf178–N261": 2.4, "Hf179–N261": 2.37}, "broken_bonds_angstrom": {"Ga2–O91": 2.63, "O64–Hf180": 2.88, "O89–Hf173": 2.98, "O97–Hf172": 3.19}}, {"eV_higher": 2.13, "net_spin_moment_mu_B": 0, "new_bonds_angstrom": {"O64–Hf173": 2.16, "O89–Hf174": 2.15, "O97–N261": 1.25, "Hf144–N261": 2.35, "Hf179–N261": 2.17}, "broken_bonds_angstrom": {"Ga2–O91": 2.61, "O64–Hf180": 2.88, "O89–Hf173": 2.98, "O97–Hf172": 3.2, "O97–Hf179": 2.92}}, {"eV_higher": 2.61, "net_spin_moment_mu_B": 0, "new_bonds_angstrom": {"O113–N261": 1.27, "Hf144–N261": 2.23, "Hf178–O242": 2.49, "Hf178–O252": 2.26, "Hf178–N261": 2.19}, "broken_bonds_angstrom": {"Ga2–O91": 2.74, "In23–O113": 3.12, "O114–Hf161": 2.92}}]}}, {"charge": "+2", "formation_energy_eV": {"r²SCAN": 1.91}, "in_HSE06": {"atoms": [{"atom": "N261", "bonds_angstrom": {"O190": 1.344, "Zn57": 2.109, "Hf144": 2.469, "Hf178": 2.878}, "bond_angles_degrees": [80.8, 83.8, 95.9, 111.9, 133.9, 136.1], "iao_charge": -0.46}, {"atom": "Zn57", "bonds_angstrom": {"O85": 1.913, "O73": 1.971, "N261": 2.109, "O117": 2.17}, "bond_angles_degrees": [83.8, 86.7, 92.2, 101.6, 131.4, 136.0], "iao_charge": 1.5, "iao_charge_in_the_clean_stack": 1.52}, {"atom": "O237", "bonds_angstrom": {"Ga15": 1.934, "Zn60": 1.963, "Hf144": 2.016}, "bond_angles_degrees": [90.4, 100.9, 160.0], "iao_charge_in_the_clean_stack": -0.95}, {"atom": "Zn60", "bonds_angstrom": {"O72": 1.959, "O237": 1.963, "O109": 1.984, "O82": 2.065}, "bond_angles_degrees": [79.7, 81.0, 109.3, 118.1, 132.6, 137.8], "iao_charge": 1.53, "iao_charge_in_the_clean_stack": 1.51}, {"atom": "O259", "bonds_angstrom": {"Zn58": 1.935, "Hf147": 2.074, "In23": 2.123}, "bond_angles_degrees": [96.8, 103.6, 117.9], "iao_charge_in_the_clean_stack": -1.08}, {"atom": "O64", "bonds_angstrom": {"Hf146": 2.02, "Hf159": 2.177, "Hf171": 2.315, "Hf173": 2.78}, "bond_angles_degrees": [86.7, 89.7, 93.4, 101.7, 123.5, 166.1], "iao_charge": -0.83, "iao_charge_in_the_clean_stack": -0.82}, {"atom": "Hf180", "bonds_angstrom": {"O199": 2.07, "O239": 2.072, "O139": 2.094, "O87": 2.098, "O246": 2.114, "O92": 2.132}, "iao_charge": 1.59, "iao_charge_in_the_clean_stack": 1.6}, {"atom": "O109", "bonds_angstrom": {"Hf171": 1.972, "Zn60": 1.984, "Hf170": 2.054}, "bond_angles_degrees": [99.6, 125.1, 135.1], "iao_charge": -0.89}], "new_bonds_angstrom": {"Zn57–O117": 2.17, "Zn57–N261": 2.11, "Zn60–O237": 1.96, "O73–Hf164": 2.64, "O89–Hf174": 2.63, "O136–Hf147": 2.72, "Hf144–N261": 2.47, "Hf178–N261": 2.88, "O190–N261": 1.34}, "broken_bonds_angstrom": {"Zn57–O237": 3.01, "Zn60–O259": 3.14, "O64–Hf180": 3.54, "O109–Hf147": 3.49, "Hf159–O214": 3.16, "Hf171–O190": 3.72}, "largest_move_of_a_host_atom_angstrom": {"within 5 Å": 0.98, "beyond": 1.06}, "hirshfeld_spins": {"N261": 0.59, "O190": 0.25}, "hyperfine_couplings_MHz": [{"atom": "O190", "isotope": "O-17", "isotropic": -29.3, "principal_values": [-118.8, 13.5, 17.3]}, {"atom": "N261", "isotope": "N-14", "isotropic": 30.0, "principal_values": [-7.1, -4.0, 101.0]}, {"atom": "O237", "isotope": "O-17", "isotropic": -12.6, "principal_values": [-23.3, -7.3, -7.1]}, {"atom": "Hf144", "isotope": "Hf-177", "isotropic": 9.1, "principal_values": [6.9, 7.1, 13.3]}], "localised_orbitals": [{"eV": 0.22, "spin": "up", "share_on_the_near_atoms": 0.83, "largest_shares": {"N261": 0.4, "O190": 0.23, "O237": 0.09}}, {"eV": 0.32, "spin": "down", "share_on_the_near_atoms": 0.73, "largest_shares": {"N261": 0.33, "Zn57": 0.06}}, {"eV": 3.6, "spin": "down", "filling": 0.0, "largest_shares": {"N261": 0.52, "O190": 0.21}}], "included_correction_for_periodic_images_eV": 0.15, "near_atoms_angstrom": {"N261": [0.5, 0.18], "O190": [0.2, 1.46, 1.08], "Hf144": [1.22, -0.39, -1.75], "Zn57": [-1.84, 0.82, -0.86], "O113": [-0.36, -1.6, -1.58], "Hf179": [1.76, 0.09, 1.56], "Hf178": [-2.24, 0.26], "O97": [0.93, -1.97, 1.25], "O128": [2.6, -0.38, -0.26], "O237": [0.79, 1.54, -2.14], "O117": [-2.71, -1.02, -0.11], "O73": [-2.42, 1.65, 0.82], "O88": [-1.59, -1.79, 2.08], "O127": [0.71, 3.29], "Hf168": [-1.35, 2.44, 2.39], "O248": [-1.95, 0.69, 3.26], "O85": [-2.48, 2.08, -2.15], "Zn60": [0.34, 3.43, -1.83], "Hf164": [-3.24, -0.45, 2.19], "O109": [1.42, 4.12, -0.32], "Ga15": [2.05, -3.2], "In23": [0.33, -2.9, -3.48], "O72": [-1.04, 4.47], "Hf171": [3.16, 3.64, 0.49], "Hf146": [-4.13, 2.79, 0.76], "Hf147": [2.8, -3.92, -1.54], "O82": [1.15, 3.54, -3.73], "O239": [-3.08, 3.49, 2.53], "O259": [1.16, -4.64, -2.59], "Hf170": [0.11, -5.49, 0.43], "Hf159": [4.55, 1.86, 2.85], "O64": [5.19, 3.53, 1.6], "O92": [-3.06, -3.94, 4.24], "O87": [-1.56, 4.67, 4.5], "O139": [-4.07, -4.96, 2.12], "Zn58": [1.5, 5.4, -4.24], "Hf180": [-3.53, 5.01, 3.86], "Hf173": [-5.25, -4.98, 0.51], "O199": [-3.8, 3.75, 5.48], "O246": [-5.38, -5.12, 4.43]}}, "higher_forms_without_the_electronic_search": {"r²SCAN": [{"eV_higher": 0.15, "new_bonds_angstrom": {"O64–Hf173": 2.18, "O89–Hf174": 2.19, "O97–N261": 1.38, "Hf144–N261": 2.5, "Hf178–N261": 2.21, "Hf179–N261": 2.21}, "broken_bonds_angstrom": {"Ga2–O91": 2.6, "O64–Hf180": 2.84, "O89–Hf173": 2.91, "O97–Hf172": 2.99}}, {"eV_higher": 0.21, "new_bonds_angstrom": {"Zn57–O113": 1.95, "Zn60–O237": 2.0, "O64–Hf173": 2.16, "O89–Hf174": 2.19, "O97–N261": 1.37, "Hf144–N261": 2.58, "Hf178–N261": 2.17, "Hf179–N261": 2.2}, "broken_bonds_angstrom": {"Ga2–O91": 2.89, "In23–O113": 3.22, "Zn60–O259": 3.09, "O89–Hf173": 3.1, "O97–Hf179": 2.83, "O109–Hf147": 2.86}}, {"eV_higher": 0.24, "new_bonds_angstrom": {"Zn57–O113": 2.06, "O64–Hf173": 2.14, "O89–Hf174": 2.19, "O97–N261": 1.38, "Hf144–N261": 2.6, "Hf178–N261": 2.17, "Hf179–N261": 2.19}, "broken_bonds_angstrom": {"Ga2–O91": 2.97, "In23–O113": 3.23, "O89–Hf173": 3.04}}, {"eV_higher": 0.5, "new_bonds_angstrom": {"Zn57–N261": 2.25, "O113–N261": 1.4, "Hf144–N261": 2.16, "Hf178–O242": 2.5, "Hf178–O252": 2.51, "Hf178–N261": 2.16}, "broken_bonds_angstrom": {"Ga2–O91": 2.65, "In23–O113": 3.02}}, {"eV_higher": 0.57, "new_bonds_angstrom": {"Zn57–O113": 2.01, "Zn57–O117": 2.17, "Zn60–O237": 1.93, "O64–Hf171": 2.48, "O64–Hf173": 2.24, "O89–Hf174": 2.37, "O136–Hf147": 2.57, "Hf168–N261": 2.21, "Hf179–N261": 2.09, "O190–N261": 1.38}, "broken_bonds_angstrom": {"Ga2–O91": 2.75, "In23–O113": 3.53, "Zn57–O237": 3.16, "Zn60–O259": 3.12, "O64–Hf180": 3.43, "O109–Hf147": 3.38, "Hf154–O217": 2.91, "Hf159–O214": 2.98, "Hf171–O190": 2.94}}, {"eV_higher": 0.69, "new_bonds_angstrom": {"Zn57–O117": 2.09, "Zn57–N261": 2.06, "Zn60–O237": 1.91, "O64–Hf171": 2.49, "O64–Hf173": 2.23, "O73–Hf164": 2.47, "O89–Hf174": 2.29, "O113–N261": 1.4, "O136–Hf147": 2.61, "Hf144–N261": 2.13, "Hf178–O252": 2.55, "Hf178–N261": 2.18}, "broken_bonds_angstrom": {"In23–O113": 2.8, "Zn57–O237": 3.39, "Zn60–O259": 3.38, "O64–Hf180": 3.43, "O109–Hf147": 3.45, "Hf154–O217": 2.85, "Hf159–O214": 2.94, "Hf171–O190": 3.53}}]}}, {"charge": "+1", "formation_energy_eV": {"HSE06": 2.16, "HISS": 1.76, "r²SCAN": 3.23}, "in_HSE06": {"net_spin_moment_mu_B": 0, "atoms": [{"atom": "N261", "bonds_angstrom": {"O190": 1.492, "Zn57": 2.034, "Hf179": 2.246, "Hf144": 2.273, "Hf178": 2.403}, "iao_charge": -0.71}, {"atom": "Zn57", "bonds_angstrom": {"O85": 1.904, "O73": 1.98, "N261": 2.034}, "bond_angles_degrees": [86.8, 102.8, 144.0], "iao_charge": 1.5, "iao_charge_in_the_clean_stack": 1.52}, {"atom": "O237", "bonds_angstrom": {"Ga15": 1.917, "Zn60": 1.943, "Hf144": 2.015}, "bond_angles_degrees": [91.9, 101.4, 155.8], "iao_charge_in_the_clean_stack": -0.95}, {"atom": "Zn60", "bonds_angstrom": {"O237": 1.943, "O72": 1.955, "O109": 1.978, "O82": 2.105}, "bond_angles_degrees": [78.2, 80.1, 111.5, 119.0, 132.6, 138.5], "iao_charge": 1.53, "iao_charge_in_the_clean_stack": 1.51}, {"atom": "O259", "bonds_angstrom": {"Zn58": 1.929, "Hf147": 2.081, "In23": 2.124}, "bond_angles_degrees": [96.6, 102.7, 117.9], "iao_charge_in_the_clean_stack": -1.08}, {"atom": "O64", "bonds_angstrom": {"Hf146": 2.042, "Hf173": 2.238, "Hf159": 2.399, "Hf171": 2.462}, "bond_angles_degrees": [84.8, 92.3, 95.3, 96.6, 121.0, 167.5], "iao_charge": -0.83, "iao_charge_in_the_clean_stack": -0.82}, {"atom": "Hf180", "bonds_angstrom": {"O87": 2.069, "O139": 2.072, "O199": 2.074, "O239": 2.1, "O246": 2.134, "O92": 2.161}, "iao_charge": 1.59, "iao_charge_in_the_clean_stack": 1.6}, {"atom": "O109", "bonds_angstrom": {"Hf171": 1.945, "Zn60": 1.978, "Hf170": 2.069}, "bond_angles_degrees": [100.3, 127.0, 132.6], "iao_charge": -0.88}], "new_bonds_angstrom": {"Zn57–N261": 2.03, "Zn60–O237": 1.94, "O64–Hf171": 2.46, "O64–Hf173": 2.24, "O73–Hf164": 2.47, "O89–Hf174": 2.29, "O136–Hf147": 2.66, "Hf144–N261": 2.27, "Hf178–N261": 2.4, "Hf179–N261": 2.25, "O190–N261": 1.49}, "broken_bonds_angstrom": {"Zn57–O237": 2.98, "Zn60–O259": 3.12, "O64–Hf180": 3.41, "O109–Hf147": 3.53, "Hf154–O217": 2.92, "Hf171–O190": 3.81}, "largest_move_of_a_host_atom_angstrom": {"within 5 Å": 1.07}, "localised_orbitals": [{"eV": 0.27, "spin": "both", "share_on_the_near_atoms": 0.73, "largest_shares": {"N261": 0.3, "O190": 0.09, "Zn57": 0.07, "O113": 0.05}}, {"spin": "both", "share_on_the_near_atoms": 0.91, "largest_shares": {"N261": 0.49, "O190": 0.22}}], "included_correction_for_periodic_images_eV": 0.0, "near_atoms_angstrom": {"N261": [-0.12, 0.06], "O190": [0.17, 1.36, 0.95], "Hf144": [1.15, -0.3, -1.76], "Zn57": [-1.79, 0.8], "Hf179": [1.6, -0.05, 1.49], "Hf178": [-1.02, -2.03, 0.2], "O113": [-0.4, -1.61, -1.73], "O128": [2.56, -0.31], "O97": [-2.06, 1.29], "O237": [0.76, 1.63, -2.2], "O73": [-2.44, 1.48, 0.83], "O117": [-2.86, -1.11, -0.09], "O88": [-1.62, -1.82, 2.1], "O127": [0.68, -0.44, 3.31], "Hf168": [-1.23, 2.3], "O248": [-1.94, 0.66, 3.26], "O85": [-2.48, 2.09, -2.14], "Hf164": [-3.26, -0.45, 2.14], "Zn60": [0.36, 3.49, -1.82], "O109": [1.41, -0.29], "In23": [0.33, -2.85, -3.42], "Ga15": [2.11, -3.21], "O72": [-1.02, 4.53, -0.89], "Hf171": [3.15, 3.67, 0.43], "Hf146": [-4.06, 2.7, 0.76], "Hf147": [2.82, -1.53], "O239": [-2.96, 3.45, 2.49], "O82": [1.17, 3.62, -3.76], "O259": [1.18, -4.6, -2.57], "Hf170": [0.12, -5.41, 0.46], "Hf159": [4.51, 1.9, 2.83], "O92": [-3.04, -3.96, 4.29], "O139": [-3.94, -4.94, 2.15], "O64": [5.36, 3.73, 1.53], "O87": [-1.56, 4.67, 4.55], "Zn58": [1.51, 5.48, -4.23], "Hf180": [-3.48, 4.97], "Hf173": [-5.14, -5.3, 0.6], "O199": [-3.79, 3.72, 5.48], "O246": [-5.33, -5.15, 4.42]}}, "higher_forms_without_the_electronic_search": {"r²SCAN": [{"eV_higher": 0.07, "net_spin_moment_mu_B": 0, "new_bonds_angstrom": {"O64–Hf173": 2.22, "O89–Hf174": 2.23, "O97–N261": 1.55, "Hf144–N261": 2.29, "Hf178–N261": 2.15, "Hf179–N261": 2.11}, "broken_bonds_angstrom": {"Ga2–O91": 2.59, "O97–Hf172": 2.91}}, {"net_spin_moment_mu_B": 0, "new_bonds_angstrom": {"Zn57–N261": 1.89, "Zn60–O237": 1.94, "O64–Hf171": 2.5, "O64–Hf173": 2.2, "O73–Hf164": 2.64, "O89–Hf174": 2.3, "O113–N261": 1.56, "O136–Hf147": 2.57, "Hf144–N261": 2.07, "Hf178–N261": 2.11}, "broken_bonds_angstrom": {"In23–O113": 2.52, "Zn57–O237": 2.85, "Zn60–O259": 3.16, "O64–Hf180": 3.42, "O89–Hf173": 2.91, "O109–Hf147": 3.43, "Hf154–O217": 2.87, "Hf159–O214": 2.94, "Hf171–O190": 3.51}}, {"net_spin_moment_mu_B": 0, "new_bonds_angstrom": {"Zn57–O113": 1.99, "O64–Hf173": 2.19, "O89–Hf174": 2.16, "O97–N261": 1.47, "Hf144–N261": 2.17, "Hf172–O201": 2.44, "Hf178–N261": 2.11, "Hf179–N261": 2.27}, "broken_bonds_angstrom": {"Ga2–O91": 2.84, "In23–O113": 3.35, "O89–Hf173": 3.05, "O97–Hf178": 3.02, "Hf164–O201": 3.16}}, {"eV_higher": 1.27, "net_spin_moment_mu_B": 2, "new_bonds_angstrom": {"Zn57–N261": 2.09, "Hf144–N261": 2.22, "Hf178–N261": 2.25, "Hf179–N261": 2.44}}]}}, {"charge": "0", "formation_energy_eV": {"HSE06": 5.37, "HISS": 5.58, "r²SCAN": 5.23}, "in_HSE06": {"atoms": [{"atom": "N261", "bonds_angstrom": {"Zn57": 2.055, "Hf144": 2.204, "Hf179": 2.205, "Hf178": 2.218}, "bond_angles_degrees": [91.7, 96.0, 98.5, 106.1, 112.9, 138.6], "iao_charge": -0.82}, {"atom": "O109", "bonds_angstrom": {"Zn60": 1.951, "Hf171": 1.975, "Hf170": 2.128}, "bond_angles_degrees": [95.5, 118.4, 133.3], "iao_charge": -0.93}, {"atom": "Hf147", "bonds_angstrom": {"O91": 1.941, "O63": 1.972, "O242": 2.022, "O89": 2.104, "O259": 2.137}, "iao_charge": 1.52, "iao_charge_in_the_clean_stack": 1.51}], "new_bonds_angstrom": {"Zn57–N261": 2.06, "Hf144–N261": 2.2, "Hf178–N261": 2.22, "Hf179–N261": 2.2}, "broken_bonds_angstrom": {"O109–Hf147": 2.89}, "largest_move_of_a_host_atom_angstrom": {"within 5 Å": 0.22, "beyond": 0.17}, "hirshfeld_spins": {"N261": 0.62, "O190": 0.11}, "hyperfine_couplings_MHz": [{"atom": "N261", "isotope": "N-14", "isotropic": 30.3, "principal_values": [-3.7, -3.5, 98.0]}, {"atom": "O190", "isotope": "O-17", "isotropic": -35.9, "principal_values": [-76.6, -15.8, -15.4]}, {"atom": "Hf178", "isotope": "Hf-177", "isotropic": 40.6, "principal_values": [32.3, 33.0, 56.4]}, {"atom": "O113", "isotope": "O-17", "isotropic": -14.3, "principal_values": [-38.4, -2.3, -2.1]}], "localised_orbitals": [{"eV": 0.17, "spin": "up", "share_on_the_near_atoms": 0.47, "largest_shares": {"N261": 0.22, "O237": 0.05}}, {"eV": 0.46, "spin": "down", "share_on_the_near_atoms": 0.76, "largest_shares": {"N261": 0.44, "O237": 0.07}}, {"eV": 0.53, "spin": "up", "share_on_the_near_atoms": 0.65, "largest_shares": {"N261": 0.23, "O73": 0.11, "Zn57": 0.11, "O237": 0.09}}, {"eV": 0.72, "spin": "down", "share_on_the_near_atoms": 0.76, "largest_shares": {"N261": 0.3, "Zn57": 0.1, "O73": 0.09, "O237": 0.08}}, {"eV": 3.21, "spin": "down", "filling": 0.0, "share_on_the_near_atoms": 0.91, "largest_shares": {"N261": 0.54, "O190": 0.1}}], "included_correction_for_periodic_images_eV": 0.0, "near_atoms_angstrom": {"N261": [0.0, 0.0, 0.0], "Zn57": [1.32, -1.09], "Hf144": [1.27, -0.45, -1.75], "Hf179": [1.65, 0.06, 1.47], "Hf178": [-0.96, -1.99, 0.23], "O190": [0.96, 1.96, 1.11], "O113": [-0.25, -1.82, -1.71], "O97": [-2.01, 1.38], "O128": [2.67, -0.36, -0.25], "O237": [0.61, 1.41, -2.29], "O73": [-2.09, 1.83, 0.56], "O117": [-2.78, -1.07], "O88": [-1.58, -1.83, 2.15], "Hf168": [-0.9, 2.38, 2.15], "O127": [0.74, -0.36, 3.31], "O248": [-1.79, 0.73, 3.1], "Hf164": [-3.19, -0.49, 2.23], "O91": [2.31, -2.27, -2.26], "Hf171": [2.58, 3.35, 0.56], "O242": [1.58, -4.04], "O109": [1.44, 4.56, -0.51], "Zn60": [0.4, 4.32, -2.14], "Hf147": [2.67, -4.02, -1.51], "Hf170": [-0.02, -5.27, 0.5], "O89": [-3.52, -0.1], "O259": [1.07, -4.74, -2.71], "O63": [3.89, -5.06, -2.67]}}, "change of HSE06's formation energy in a cell of twice the area, eV": 0.0, "higher_forms_without_the_electronic_search": {"r²SCAN": [{"eV_higher": 0.77, "new_bonds_angstrom": {"Zn57–N261": 1.95, "Zn60–O237": 2.03, "O136–Hf147": 2.48, "Hf144–N261": 2.11, "Hf178–N261": 2.07, "Hf179–N261": 2.11}, "broken_bonds_angstrom": {"Ga2–O91": 2.85, "Zn57–O237": 2.48, "Zn60–O259": 3.18, "O129–Hf179": 2.86}}]}}, {"charge": "−1", "formation_energy_eV": {"HSE06": 7.49, "HISS": 8.3, "r²SCAN": 6.59}, "in_HSE06": {"net_spin_moment_mu_B": 0, "atoms": [{"atom": "N261", "bonds_angstrom": {"Zn57": 2.015, "Hf178": 2.053, "Hf179": 2.09, "Hf144": 2.137}, "bond_angles_degrees": [92.7, 98.2, 98.8, 109.4, 112.6, 134.2], "iao_charge": -1.01}], "new_bonds_angstrom": {"Zn57–N261": 2.01, "Hf144–N261": 2.14, "Hf178–N261": 2.05, "Hf179–N261": 2.09}, "largest_move_of_a_host_atom_angstrom": {"within 5 Å": 0.18, "beyond": 0.13}, "localised_orbitals": [{"eV": 0.73, "spin": "both", "share_on_the_near_atoms": 0.81, "largest_shares": {"N261": 0.46}}, {"eV": 0.84, "spin": "both", "share_on_the_near_atoms": 0.72, "largest_shares": {"N261": 0.31, "O113": 0.09, "O85": 0.07, "Zn57": 0.06}}, {"eV": 1.31, "spin": "both", "share_on_the_near_atoms": 0.86, "largest_shares": {"N261": 0.43, "O190": 0.08, "Zn57": 0.07, "O237": 0.07}}], "included_correction_for_periodic_images_eV": 0.05, "near_atoms_angstrom": {"N261": [-0.08, -0.02], "Zn57": [-1.12, 1.26, -1.03], "Hf179": [1.54, 0.08, 1.39], "Hf178": [-0.91, -1.9, 0.17], "Hf144": [1.22, -0.5, -1.74], "O190": [1.02, 2.06, 1.18], "O97": [-2.03, 1.42], "O113": [-0.27, -1.91, -1.82], "O128": [2.66, -0.34, -0.25], "O237": [0.61, 1.36], "O73": [-2.09, 1.85, 0.59], "O117": [-2.78, -1.02, 0.02], "O88": [-1.58, -1.82, 2.12], "Hf168": [-0.87, 2.41, 2.14], "O127": [0.74, -0.32, 3.3], "O248": [-1.78, 0.76, 3.1], "Hf164": [-3.17, -0.47, 2.22]}}, "change of HSE06's formation energy in a cell of twice the area, eV": 0.05}], "to_add_to_HSE06's_formation_energies_eV": {"with O from amorphous HfO₂ that is in equilibrium with the element Hf": -5.2}, "agreement_of_the_functionals": {"formation_energies_of_one_sign": "6 of 7"}, "run_times": ["r²SCAN relaxation in our DFT code, 52 runs (260 atoms): 152 to 2,260 s each on 16 vCPUs (AMD EPYC, AMD EPYC 9755, AMD EPYC 9R45, Intel Xeon, Intel Xeon 6975P-C).", "search of the defect's forms with the learned potential PET-MAD, 2 runs (260 atoms): 128 to 201 s each on 16 vCPUs (Intel Xeon).", "r²SCAN single point with a search for lower states in our DFT code, 10 runs (260 atoms): 201 to 453 s each on 32 vCPUs (AMD EPYC, AMD EPYC 9755, Intel Xeon).", "r²SCAN rough single points on the proposed forms in our DFT code, 4 runs (260 atoms): 137 to 386 s each on 16 vCPUs (AMD EPYC, Intel Xeon).", "relaxations with a learned potential, and not DFT, 12 runs (260 atoms): 8 to 21 s each on one shared H100.", "HSE06 relaxation in our DFT code, 11 runs (260 atoms): 405 to 3,027 s each on 32 vCPUs (AMD EPYC, AMD EPYC 9755, Intel Xeon).", "HSE06 single point with a search for lower states in our DFT code, 2 runs (260 atoms): 1,134 to 1,644 s each on 32 vCPUs (AMD EPYC).", "HSE06 single point with a search for lower states in our DFT code, 14 runs (260 atoms): 58 to 360 s each on one H100.", "HISS single point with a search for lower states in our DFT code, 7 runs (260 atoms): 73 to 92 s each on one H100.", "HISS single point with a search for lower states in our DFT code (260 atoms): 1,857 s on 32 vCPUs (Intel Xeon).", "TASK single point with a search for lower states in our DFT code, 7 runs (260 atoms): 18 to 20 s each on one H100.", "TASK single point with a search for lower states in our DFT code (260 atoms): 219 s on 32 vCPUs (AMD EPYC).", "r²SCAN relaxation in our DFT code (260 atoms): 28 s on one H100.", "HSE06 relaxation in our DFT code (520 atoms): 54 s on one H200.", "HSE06 relaxation in our DFT code, 7 runs (520 atoms): 77 to 276 s each on one H100."]}